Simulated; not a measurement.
{"formula": "YZr5N4", "space_group": "C2/m", "property": "plasma frequency and Fermi velocity", "method": {"name": "r²SCAN", "program": "The DFT code and BoltzTraP2 26.3.1", "known_error": "In our tests on 28 metals, its plasma frequencies missed the measured ones by 13% in the median and were mostly too high, most of all in the magnets Fe and FeSn, at 1.7 and 2.6 times the measured."}, "notes": ["BoltzTraP2 interpolated the bands from 384 irreducible k-points. The sums over the Fermi surface are at 300 K, without spin–orbit coupling. The plasma frequency is Drude's, unscreened. All electrons are taken to have one mean free path λ, which isn't calculated. Correlations that make electrons heavier are left out."], "values": {"plasma_frequency_eV": 3.04, "rms_fermi_velocity_1e5_m_per_s": 3.8, "resistivity_times_mean_free_path_1e-16_ohm_m2": 21.6, "lowest_plasma_frequency_eV": 2.1, "highest_plasma_frequency_eV": 4.06, "resistivity_times_mean_free_path_along_best_axis_1e-16_ohm_m2": 12.6, "resistivity_times_mean_free_path_along_worst_axis_1e-16_ohm_m2": 39.7}, "structure": {"cell": {"a": 14.073, "b": 3.321, "c": 6.696, "beta": 104.52}, "sites": [["Y", "2a", 0, 0, 0], ["Zr", "2c", 0, 0, 0.5], ["Zr", "4i", 0.3287, 0, 0.6822], ["Zr", "4i", 0.3361, 0, 0.1512], ["N", "4i", 0.1717, 0, 0.0873], ["N", "4i", 0.4947, 0, 0.734]], "relaxed_in": "r²SCAN", "starting_structure": "a calculated one from the Alexandria database"}, "ground_state": {"method": "r²SCAN", "program": "dft", "energy_above_hull_meV_per_atom": 76, "magnetic_order": "none"}, "notes_on_the_results": {"notes": ["The plasma frequency is 4.06 eV along b, 2.61 at 2° from c and 2.10 at 2° from the normal to the bc plane, with a root mean square of 3.04. On their own k-mesh, these sums have 0.37 states per eV and atom at the Fermi level.", "The resistivity times λ is 12.6 × 10⁻¹⁶ Ω m² along b, 29.4 at 10° from c and 39.7 at 10° from the normal to the bc plane, with a harmonic mean of 21.6."]}, "run_times": {"this_property": ["r²SCAN single point with band energies, 3 runs (10 atoms, 288 k-points): from 10 s (bands at 144 k-points) to 16 s (bands at 384 k-points) on 16 vCPUs (AMD EPYC), summing to 40 s.", "BoltzTraP2, band interpolation and Boltzmann transport, 2 runs (10 atoms, 5 bands): 3 s (144 irreducible k-points) and 4 s (384 irreducible k-points) on 4 vCPUs (AMD EPYC).", "Together these used 11 vCPU-minutes."]}}